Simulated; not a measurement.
{"formula": "YS", "space_group": "Fm-3m", "property": "relaxed structure and ground state", "method": {"name": "r²SCAN", "program": "VASP 6.6.1", "in_general": "The crystal is relaxed with density functional theory in VASP, a plane-wave PAW code, using r²SCAN, a meta-GGA functional, with spin. DFT starts from a learned potential's guess (PET-MAD or PET-OMat) where that lies near the starting structure, and from the starting structure too where the guess goes far. A few collinear magnetic orders are tried wherever a moment survives, and the relaxation keeps the starting symmetry unless such an order lowers it. All this is at 0 K, for perfectly ordered crystals, without zero-point energy, spin–orbit coupling, a Hubbard U or long-range dispersion forces. VASP gives the energies, forces and stresses, and our own optimiser moves the atoms and the cell, with the stress corrected for the finite cutoff."}, "values": {"volume_Å3_per_atom": 21.1, "density_g_per_cm3": 4.76, "formation_energy_eV_per_atom": -2.26, "cohesive_energy_eV_per_atom": 5.79, "band_gap_eV": 0.0, "magnetic_order": "none"}, "structure": {"cell": {"a": 5.527}, "sites": [["Y", "4a", 0, 0, 0], ["S", "4b", 0.5, 0.5, 0.5]], "relaxed_in": "r²SCAN", "starting_structure": "a measured one from the Crystallography Open Database", "before_relaxation": {"space_group": "Fm-3m", "cell": {"a": 5.487}, "sites": [["Y", "4a", 0, 0, 0], ["S", "4b", 0.5, 0.5, 0.5]]}}, "measured": ["Measured at an unlisted temperature: a = 5.487 Å (High Temperature Science 2, 398, 1970; COD 1539528). The relaxed volume is 2.2% larger."], "notes_on_the_results": {"notes": ["Relaxed YS: space group Fm-3m, 2 atoms in the primitive cell, 21.10 Å³ per atom, 4.76 g/cm³", "Neighbours: Y has 6 S at 2.76 Å [YS₆ octahedron]. S has 6 Y at 2.76 Å. The shortest Y–Y distance is 3.91 Å.", "Formation energy: −2.260 eV per atom, from hcp Y (space group P6_3/mmc, ferromagnetic in r²SCAN, unlike the real metal; the moments lower it by about 40 meV per atom) and orthorhombic S₈ (space group Fddd).", "Magnetism: no moments. No lower state came from starting with parallel spins. The first, coarse run had moments, which died in the relaxation.", "Band gap (r²SCAN): none, so it is a metal. The density of states at the Fermi level, averaged over about 0.1 eV, is 0.45 per eV per atom."]}, "run_times": {"this_calculation": ["VASP, r²SCAN single point, 3 runs (2 atoms, light settings): from 30 s (1,024 k-points) to 50 s (1,024 k-points, spin-polarised) on 4 vCPUs (AMD EPYC), summing to 2.0 min.", "The learned potential PET-OMat, finite-difference Hessian to precondition DFT's relaxation, 3 runs (2 atoms): 7 to 8 s each on 4 vCPUs (AMD EPYC), summing to 22 s.", "VASP, r²SCAN relaxation, 3 runs (2 atoms, 2 steps): from 1.7 min (14×14×14 k-mesh) to 2.6 min (10×10×10 k-mesh, spin-polarised) on 4 vCPUs, summing to 6.6 min.", "VASP, r²SCAN single point with band energies (2 atoms, 1,024 k-points, bands at 108 k-points): 56 s on 4 vCPUs (AMD EPYC).", "Together these used 40 vCPU-minutes."]}}